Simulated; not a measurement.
{"formula": "KSCN", "space_group": "Pbcm", "property": "orbital make-up of the electronic states", "method": {"name": "r²SCAN, with Löwdin's projections of the states", "program": "our DFT code", "known_error": "In our tests on 61 crystals, our DFT code and VASP agreed within 0.05 eV on a centre and 1 point on a share nine times in ten, but another choice of orbitals often changes a share by 10 to 60% of itself, and typically moves a centre by 0.1 eV, or by 0.3 for an early metal's d and 0.7 for a metal's p."}, "notes": ["Our DFT code projects the states on free atoms' orbitals, made orthogonal by Löwdin's method, and our own script averages over energy, so counts and shares are approximate.", "A shell's centre is the mean energy of the middle 80% of its filled states, over all its element's atoms, and its marks are the means around their 10% and 90% points. Its count includes its share of the bonds, so a formally empty shell has one too.", "What a shell has below the lowest energy that is counted, as in the 2s bands of N, O and F, is left out, so its count can be short.", "Energies are from the valence-band top, and states are counted down to −12 eV, or −17 for K 3p. A shell may have gaps between its marks, so its centre is a mean and needn't be a level. Weight in a distant band can pull a mark far out, and the centre too.", "The shares of the highest filled and the lowest empty state are means over any states that are degenerate with them. Those within 0.3 eV can differ, since a flatter band nearby can outweigh that state.", "The rest of the states lies in shells that aren't named, such as most elements' outer s, or in no orbital, as between the atoms. Most metals' empty p shells aren't projected on, so their neighbours' counts and shares take in part of that weight.", "The remaining notes are on the crystal's structure and ground state.", "The gap in r²SCAN is typically 20 to 30% too narrow, by our tests."], "values": {"filled_shells": {"K 3p": {"electrons_per_atom": 6.0, "centre_eV": -12.52, "lower_mark_eV": -12.6, "upper_mark_eV": -12.5}, "C 2p": {"electrons_per_atom": 2.1, "centre_eV": -4.0, "lower_mark_eV": -4.9, "upper_mark_eV": -3.5}, "N 2p": {"electrons_per_atom": 3.7, "centre_eV": -3.19, "lower_mark_eV": -4.6, "upper_mark_eV": -0.5}, "S 3p": {"electrons_per_atom": 4.4, "centre_eV": -1.9, "lower_mark_eV": -6.0, "upper_mark_eV": -0.3}}, "shares_within_0.3_eV_of_the_valence_band_top_percent": {"S 3p": 71, "N 2p": 27, "the rest": 2}, "shares_within_0.3_eV_of_the_conduction_band_bottom_percent": {"C 2p": 37, "N 2p": 25, "S 3p": 8, "the rest": 31}, "shares_of_the_highest_filled_state_percent": {"S 3p": 71, "N 2p": 28, "the rest": 1}, "shares_of_the_lowest_empty_state_percent": {"C 2p": 35, "N 2p": 21, "S 3p": 7, "the rest": 37}}, "structure": {"cell": {"a": 6.696, "b": 6.665, "c": 7.517}, "sites": [["K", "4c", 0.1967, 0.25, 0], ["C", "4d", 0.2313, 0.7102, 0.25], ["N", "4d", 0.1104, 0.5813, 0.25], ["S", "4d", 0.3975, 0.8887, 0.25]], "relaxed_in": "r²SCAN", "starting_structure": "a calculated one from the Materials Project"}, "ground_state": {"method": "r²SCAN", "program": "our DFT code", "energy_above_hull_meV_per_atom": 34, "magnetic_order": "none"}, "notes_on_the_results": {"notes": ["The highest energy at which K 3p holds most of the states is −12.42 eV, and the next band begins 6.10 eV above that."]}, "run_times": {"this_property": ["Our DFT code, r²SCAN single point with density of states (16 atoms, 4×4×4 k-mesh, 648-point k-mesh for the density of states): 21 s on 16 vCPUs (AMD EPYC)."]}}